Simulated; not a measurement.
{"formula": "CdRh2O4", "space_group": "Fd-3m", "property": "shifts of the vibrations at Γ with pressure", "method": {"name": "harmonic modes at Γ, from force constants by perturbation theory in r²SCAN, in cells with 2% less and more volume, with the shape and atoms relaxed", "program": "The DFT code, with our own scripts for the modes and their slopes", "known_error": "In our tests on 14 insulators without moments, half of 62 measured slopes, all under 10 cm⁻¹ per GPa, were met within 0.4, and nine in ten within 1.1."}, "notes": ["A Grüneisen parameter is −d ln ν/d ln V, and a slope is that times the frequency over the bulk modulus, both at zero pressure and 0 K.", "In our tests, two codes' Grüneisen parameters differed by up to 0.15 for lines above 170 cm⁻¹, and mostly by up to 0.4 for those from 90 to 150, and none under 90 was compared. For a line near 90 cm⁻¹ that pressure softens fast, they were −5.9 and −4.4.", "Polar modes are taken at their transverse frequencies.", "The remaining notes are on the crystal's structure and ground state.", "The gap of an oxide of Zn, Cd, In or tetravalent Sn in r²SCAN is often half the real one."], "structure": {"origin_choice": 2, "cell": {"a": 8.795}, "sites": [["Cd", "8a", 0.125, 0.125, 0.125], ["Rh", "16d", 0.5, 0.5, 0.5], ["O", "32e", 0.2679, 0.2679, 0.2679]], "relaxed_in": "r²SCAN", "starting_structure": "a measured one from the Crystallography Open Database"}, "values": {"highest_mode_slope_cm-1_per_GPa": 4.8, "highest_mode_gruneisen_parameter": 1.47, "least_gruneisen_parameter_of_modes_from_50_cm-1": -0.27, "modes": [{"frequency_cm-1": 122, "symmetry": "T2g", "allowed_in": "Raman", "gruneisen_parameter": 1.3, "slope_cm-1_per_GPa": 0.8, "kinetic_energy_and_motion": "Cd 97%"}, {"frequency_cm-1": 138, "symmetry": "T1u", "allowed_in": "infrared", "gruneisen_parameter": 1.4, "slope_cm-1_per_GPa": 1.0, "kinetic_energy_and_motion": "Cd 65%, Rh 28%"}, {"frequency_cm-1": 176, "symmetry": "T2u", "allowed_in": "neither Raman nor infrared", "gruneisen_parameter": -0.27, "slope_cm-1_per_GPa": -0.2, "kinetic_energy_and_motion": "Rh 84%, O 16%"}, {"frequency_cm-1": 280, "symmetry": "Eu", "allowed_in": "neither Raman nor infrared", "gruneisen_parameter": 0.85, "slope_cm-1_per_GPa": 1.3, "kinetic_energy_and_motion": "Rh 98%"}, {"frequency_cm-1": 296, "symmetry": "T1u", "allowed_in": "infrared", "gruneisen_parameter": 1.07, "slope_cm-1_per_GPa": 1.7, "kinetic_energy_and_motion": "Rh 90%"}, {"frequency_cm-1": 370, "symmetry": "A2u", "allowed_in": "neither Raman nor infrared", "gruneisen_parameter": 1.27, "slope_cm-1_per_GPa": 2.5, "kinetic_energy_and_motion": "Rh 100%"}, {"frequency_cm-1": 445, "symmetry": "Eu", "allowed_in": "neither Raman nor infrared", "gruneisen_parameter": 1.35, "slope_cm-1_per_GPa": 3.2, "kinetic_energy_and_motion": "O 98%; stretches Rh–O"}, {"frequency_cm-1": 462, "symmetry": "T2u", "allowed_in": "neither Raman nor infrared", "gruneisen_parameter": 1.46, "slope_cm-1_per_GPa": 3.6, "kinetic_energy_and_motion": "O 84%, Rh 16%; stretches Rh–O"}, {"frequency_cm-1": 466, "symmetry": "T1g", "allowed_in": "neither Raman nor infrared", "gruneisen_parameter": 1.36, "slope_cm-1_per_GPa": 3.4, "kinetic_energy_and_motion": "O 100%; stretches Rh–O"}, {"frequency_cm-1": 478, "symmetry": "Eg", "allowed_in": "Raman", "gruneisen_parameter": 1.26, "slope_cm-1_per_GPa": 3.2, "kinetic_energy_and_motion": "O 100%; stretches Rh–O"}, {"frequency_cm-1": 492, "symmetry": "T2g", "allowed_in": "Raman", "gruneisen_parameter": 1.59, "slope_cm-1_per_GPa": 4.1, "kinetic_energy_and_motion": "O 98%; stretches Rh–O"}, {"frequency_cm-1": 519, "symmetry": "T1u", "allowed_in": "infrared", "gruneisen_parameter": 1.39, "slope_cm-1_per_GPa": 3.8, "kinetic_energy_and_motion": "O 79%, Rh 21%; stretches Rh–O"}, {"frequency_cm-1": 550, "symmetry": "T2g", "allowed_in": "Raman", "gruneisen_parameter": 1.55, "slope_cm-1_per_GPa": 4.5, "kinetic_energy_and_motion": "O 99%; stretches Rh–O and Cd–O"}, {"frequency_cm-1": 593, "symmetry": "T1u", "allowed_in": "infrared", "gruneisen_parameter": 1.45, "slope_cm-1_per_GPa": 4.6, "kinetic_energy_and_motion": "O 92%; stretches Cd–O and Rh–O"}, {"frequency_cm-1": 620, "symmetry": "A2u", "allowed_in": "neither Raman nor infrared", "gruneisen_parameter": 1.44, "slope_cm-1_per_GPa": 4.7, "kinetic_energy_and_motion": "O 100%; stretches Cd–O and Rh–O"}, {"frequency_cm-1": 623, "symmetry": "A1g", "allowed_in": "Raman", "gruneisen_parameter": 1.47, "slope_cm-1_per_GPa": 4.8, "kinetic_energy_and_motion": "O 100%; stretches Cd–O and Rh–O"}], "bulk_modulus_GPa": 189}, "ground_state": {"method": "r²SCAN", "program": "dft", "energy_above_hull_meV_per_atom": 0, "magnetic_order": "none"}, "notes_on_the_results": {"notes": ["A separate calculation of its harmonic spectrum, by frozen waves, found no imaginary mode at its own wavevectors."]}, "run_times": {"this_property": ["r²SCAN relaxation in a fixed cell, 3 runs (14 atoms, 6×6×6 k-mesh): from 12 s (1 step) to 19 s (3 steps) on 4 vCPUs (AMD EPYC), summing to 50 s.", "r²SCAN DFPT Γ-point phonons with their ground state, 3 runs (14 atoms, 5×5×5 k-mesh): 31 to 40 s each on 16 vCPUs (Intel Xeon), summing to 1.8 min.", "Together these used 31 vCPU-minutes."]}}